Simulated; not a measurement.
{"formula": "Tl2ReCl4F2", "space_group": "C2/m", "property": "relaxed structure and formation energy", "method": {"name": "r²SCAN+rVV10", "program": "our DFT code", "known_error": "On crystals of molecules or chains in our tests, it missed measured formation enthalpies by 0.07 eV per atom and volumes by 3% on average. Its competing phases and elements may have used any of our builds. Put on one zero, their energies agreed within 0.13 meV per atom in nine of ten, but about one magnetic run in fifty ended in another state."}, "notes": ["The values with spin–orbit coupling rest on a further run, with no atom moved and the spins started along c. All the others leave it out. In our tests on six compounds, our DFT code and VASP differed by 0.01 eV per atom on average in the coupling's effect on the formation energy.", "The hull is built from a list of measured and predicted phases of these elements, in the same method. Most of those were relaxed by a learned potential and then loosely by DFT, which in a few left the potential's cell as it was.", "In our tests the cohesive energies of 22 transition metals missed by 0.4 eV per atom on average, and a compound carries its elements' errors in proportion.", "Without spin–orbit coupling, which lowers free atoms of Tl, Pb, Bi and Po, the cohesive energy is too high.", "The cohesive energy is relative to free atoms, and not to free molecules.", "The formation energy is relative to hcp Tl, hcp Re, Cl₂ molecules and F₂ molecules.", "Our list of phases has no other structure of this formula, so none was compared.", "Its gap is called direct or indirect in the zone of the magnetic cell, which is twice as large as the crystal's primitive cell and folds its bands.", "Without a U, the gap in r²SCAN+rVV10 of a compound with moments on an open d shell can be several times too narrow.", "With spin–orbit coupling a gap in r²SCAN+rVV10 is usually too narrow, so it needn't be nearer the real one than the gap without.", "The magnetic orders were compared without spin–orbit coupling, which is strong on Re, and can change which is lowest.", "r²SCAN+rVV10 can choose the wrong magnetic order, or give one to a crystal that really has none."], "values": {"formation_energy_eV_per_atom": -1.497, "energy_above_hull_meV_per_atom": 27, "cohesive_energy_eV_per_atom": 3.69, "band_gap_eV": 1.54, "gap_is_direct": false, "least_direct_gap_eV": 1.68, "density_g_per_cm3": 6.31, "volume_Å3_per_atom": 22.66, "magnetic_order": "antiferromagnetic", "kind_of_order_is_decided_in_this_method": true, "net_moment_μB_per_formula_unit": 0.0, "formation_energy_with_spin_orbit_eV_per_atom": -1.447, "band_gap_with_spin_orbit_eV": 1.39, "dimensions_of_bonding": 0, "is_polar": false, "nearest_neighbours_Å": {"Re–F": 1.96, "Re–Cl": 2.36, "Tl–F": 2.78}, "neighbours": {"Tl": "1 F at 2.78 Å and 4 Cl (2 at 3.22 and 2 at 3.28 Å) [4 more Cl at 3.38 to 3.44 Å]", "Re": "2 F at 1.96 Å (180° apart) and 4 Cl at 2.36 Å [ReF₂Cl₄ octahedron]", "Cl": "1 Re at 2.36 Å and 2 Tl at 3.22 and 3.28 Å", "F": "1 Re at 1.96 Å and 1 Tl at 2.78 Å (Re–F–Tl 175°)"}, "lowest_mixture_of_other_formulas": [{"formula": "Tl2ReCl6", "space_group": "Fm-3m", "share_of_atoms": 0.667, "formation_energy_eV_per_atom": -1.159, "structure_is_from": "Alexandria"}, {"formula": "Tl2ReF6", "space_group": "P-3m1", "share_of_atoms": 0.333, "formation_energy_eV_per_atom": -2.253, "structure_is_from": "OQMD"}], "energy_above_that_mixture_meV_per_atom": 27}, "structure": {"cell": {"a": 10.998, "b": 6.823, "c": 5.532, "beta": 100.7}, "sites": [["Tl", "4i", 0.3288, 0, 0.6856], ["Re", "2a", 0, 0, 0], ["Cl", "8j", 0.0974, 0.2459, 0.8045], ["F", "4i", 0.1421, 0, 0.2716]], "relaxed_in": "r²SCAN+rVV10", "before_relaxation": {"source": "a calculated one from the Alexandria database", "space_group": "C2/m", "cell": {"a": 11.484, "b": 7.122, "c": 6.207, "beta": 108.88}, "sites": [["Tl", "4i", 0.3032, 0, 0.7272], ["Re", "2a", 0, 0, 0], ["Cl", "8j", 0.0796, 0.2376, 0.8181], ["F", "4i", 0.1562, 0, 0.2603]]}}, "notes_on_the_results": {"notes": ["DFT reaches this structure both by itself and after a learned potential has taken the relaxation's first steps. No distortion of lower symmetry was looked for, except any that an order of spins or orbitals brings, so the crystal may be unstable against one.", "Through its 4 Cl and 1 F, Tl shares edges with 2 Tl and 1 Re, and corners with 3 Re. Through its 4 Cl and 2 F, Re shares edges with 2 Tl, and corners with 6 Tl.", "The strongest bonds, judged by their lengths, form separate Tl₂ReCl₄F₂ groups, and the shortest contact between those is Tl–Cl at 3.22 Å."]}, "run_times": {"relaxation_and_ground_state": ["The learned potential PET-MAD, first guess at the structure, which DFT may not use (9 atoms): 16 s on 4 vCPUs (AMD EPYC).", "Our DFT code, r²SCAN+rVV10 single point, 6 runs (9 atoms, 48 k-points): from 10 s (light settings) to 17 s (spin-polarised) on 4 vCPUs (Intel Xeon), summing to 83 s.", "Our DFT code, r²SCAN+rVV10 single point, 12 runs (spin-polarised, light settings): from 4 s (18 atoms, 24 k-points) to 30 s (18 atoms, 96 k-points) on 16 vCPUs, summing to 1.8 min.", "Our DFT code, r²SCAN+rVV10 relaxation, 6 runs (spin-polarised): from 4 s (9 atoms, 30 k-points, 2 steps) to 66 s (18 atoms, 126 k-points, 3 steps) on 16 vCPUs (Intel Xeon), summing to 2.3 min.", "Our DFT code, r²SCAN+rVV10 single point with band energies, 4 runs (18 atoms, spin-polarised): from 13 s (126 k-points, bands at 15 k-points) to 55 s (126 k-points, bands at 68 k-points) on 16 vCPUs, summing to 2.4 min.", "Our DFT code, r²SCAN+rVV10+SOC single point with band energies, 2 runs (18 atoms, 18 k-points): 17 s (bands at 14 k-points) and 34 s (with a search for the band edges over many further k-points) on 16 vCPUs.", "Together these used 2.1 vCPU-hours."]}}